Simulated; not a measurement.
{"formula": "Cs5AgPoO2", "space_group": "P4/mmm", "property": "effective masses", "method": {"name": "r²SCAN+rVV10 without spin–orbit coupling or phonons, as the bare bands' conductivity masses, averaged over each edge's carriers at 300 K", "program": "The DFT code and BoltzTraP2 26.3.1", "known_error": "Without spin–orbit coupling, masses in compounds of Tl, Pb, Bi, Po or At can be far off, and in our tests on two lead chalcogenides were about four times the measured ones or more."}, "notes": ["A carrier's mass is the harmonic mean over directions.", "The distance to the next band is the least at one k-point, among the states within 0.1 eV of the edge.", "Spin–orbit coupling on its heavy atoms can change the masses markedly.", "The remaining notes are on the crystal's structure and ground state.", "Nearly all the compounds of Po from which the hull is built are copies of like elements' compounds, so a missing competing phase is likelier than usual.", "r²SCAN+rVV10 puts Cu's and Ag's filled d levels too high, so such a compound's gap is typically 0.6 to 1.1 eV too narrow, and can close."], "structure": {"cell": {"a": 5.939, "c": 9.857}, "sites": [["Cs", "1a", 0, 0, 0], ["Cs", "4i", 0, 0.5, 0.2696], ["Ag", "1b", 0, 0, 0.5], ["Po", "1c", 0.5, 0.5, 0], ["O", "2g", 0, 0, 0.2963]], "relaxed_in": "r²SCAN+rVV10", "starting_structure": "a guess, made by putting other elements into another crystal's structure, with its cell estimated from like compounds, by learned potentials and a fit to DFT's volumes"}, "values": {"electron_mass_mₑ": 0.64, "electron_masses_by_direction_mₑ": {"in the ab plane": 0.93, "along c": 0.4}, "electron_density_of_states_mass_mₑ": 0.64, "effective_density_of_conduction_states_at_300_K_per_cm3": 1.3e+19, "conduction_bottom_at": "Γ", "distance_to_the_next_conduction_band_eV": 1.15, "hole_mass_mₑ": 2.0, "hole_masses_by_direction_mₑ": {"in the ab plane": 1.4, "along c": 24}, "hole_density_of_states_mass_mₑ": 6.7, "effective_density_of_valence_states_at_300_K_per_cm3": 4.3e+20, "valence_top_at": "Z", "distance_to_the_next_valence_band_eV": 0.0}, "ground_state": {"method": "r²SCAN+rVV10", "program": "dft", "energy_above_hull_meV_per_atom": 11, "magnetic_order": "none"}, "notes_on_the_results": {"notes": ["Two bands meet at the valence top, to within 5 meV."]}, "run_times": {"this_property": ["r²SCAN+rVV10 single point with band energies, 2 runs (9 atoms, 36 k-points): 14 s (bands at 1 k-point) and 17 s (bands at 24 k-points) on 4 vCPUs (AMD EPYC).", "r²SCAN+rVV10 single point with band energies, 5 runs (9 atoms, 36 k-points): from 11 s (bands at 247 k-points) to 19 s (bands at 133 k-points) on 16 vCPUs, summing to 77 s.", "BoltzTraP2, band interpolation and Boltzmann transport (9 atoms, 3 bands, 490 irreducible k-points): 8 s on 4 vCPUs (AMD EPYC).", "Together these used 23 vCPU-minutes."]}}